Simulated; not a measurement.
{"formula": "CuSO4", "space_group": "P-1", "property": "magnetic ground state among collinear orders", "method": {"name": "r²SCAN+U (U = 3 eV on Cu)", "program": "dft", "known_error": "It can choose the wrong order, or give one to a crystal that really has none, and on three antiferromagnets of divalent Cu in our tests, r²SCAN with a U made the strongest coupling 1.3 to 1.9 times the measured one. Its competing phases and elements may have used any of our builds. Put on one zero, their energies agreed within 0.13 meV per atom in nine of ten, but about one magnetic run in fifty ended in another state."}, "notes": ["The moments are spins alone, and a site's is that within a sphere whose radius is about 0.4 of its atom's shortest bond.", "A label such as Cu1 counts that element's sites, in the structure's order.", "In our tests on ten oxides and oxychlorides of divalent Cu, the gap in r²SCAN with a U missed measured ones by 0.4 eV on average, and was from 1.0 too narrow to 0.4 too wide."], "caution": "Some of these results are doubtful; see the notes after them.", "values": {"magnetic_order": "antiferromagnetic", "kind_of_order_is_decided_in_this_method": true, "net_moment_μB_per_formula_unit": 0.0, "site_moments_μB": {"Cu1": [0.72, -0.72], "Cu2": [0.75, -0.75], "O1": [0.05, -0.05], "O2": [0.05, -0.05], "O3": [0.04, -0.04]}, "list_of_orders": [{"order": "the ground state's order (spins opposed in all of the Cu1–Cu2 pairs at 4.16 Å, none at 4.49 Å, all of the Cu1–Cu1 pairs at 4.64 Å and none at 4.78 Å)", "energy_meV_per_magnetic_atom": -6.8}, {"order": "spins opposed in none of the Cu1–Cu2 pairs at 4.16 Å, all at 4.49 Å, all of the Cu1–Cu1 pairs at 4.64 Å and all at 4.78 Å", "energy_meV_per_magnetic_atom": -5.9}, {"order": "spins opposed in all of the Cu1–Cu2 pairs at 4.16 Å, all at 4.49 Å, none of the Cu1–Cu1 pairs at 4.64 Å and none at 4.78 Å", "energy_meV_per_magnetic_atom": -5.9}, {"order": "parallel spins", "energy_meV_per_magnetic_atom": 0}]}, "structure": {"cell": {"a": 4.64, "b": 4.785, "c": 7.426, "alpha": 69.74, "beta": 84.9, "gamma": 74.58}, "sites": [["Cu", "1a", 0, 0, 0], ["Cu", "1h", 0.5, 0.5, 0.5], ["S", "2i", 0.0874, 0.3398, 0.267], ["O", "2i", 0.1591, 0.0478, 0.2224], ["O", "2i", 0.1936, 0.5734, 0.1057], ["O", "2i", 0.2385, 0.5529, 0.7111], ["O", "2i", 0.2462, 0.273, 0.4464]], "relaxed_in": "r²SCAN+U (U = 3 eV on Cu)", "starting_structure": "a calculated one from the Alexandria database"}, "ground_state": {"method": "r²SCAN+U", "program": "dft", "energy_above_hull_meV_per_atom": 25}, "notes_on_the_results": {"notes": ["By their coarse meshes of k-points, the list's energies can be several meV off.", "The crystal lies 25 meV per atom above another structure of this formula, a measured one (COD 9009830) in space group Pnma.", "Spins are opposed in all of the Cu1–Cu2 pairs at 4.16 Å and in none at 4.49 Å. The spins form alternating (101) layers, 3.8 Å apart.", "This is the lowest state found from 13 collinear starts. The list's distances and energies, per Cu, are from rougher runs with fewer k-points, on the structure relaxed from parallel spins. With the full k-points, and relaxed only where that promised a gain, this state lies 6.8 meV per Cu below parallel spins. Relaxing this order promised next to no gain, so its structure is the one to which the parallel start relaxed. The list leaves out further states, from −5.8 up.", "The electrons with a U may settle in several states, and this is the lowest that a search found in this cell."]}}